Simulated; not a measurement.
{"formula": "KNd(SO4)2·H2O", "space_group": "P2_1/c", "property": "orbital make-up of the electronic states", "method": {"name": "r²SCAN, with Löwdin's projections of the states", "program": "our DFT code", "known_error": "In our tests on 61 crystals, our DFT code and VASP agreed within 0.05 eV on a centre and 1 point on a share nine times in ten, but another choice of orbitals often changes a share by 10 to 60% of itself, and typically moves a centre by 0.1 eV, or by 0.3 for an early metal's d and 0.7 for a metal's p."}, "notes": ["Our DFT code projects the states on free atoms' orbitals, made orthogonal by Löwdin's method, and our own script averages over energy, so counts and shares are approximate.", "A shell's centre is the mean energy of the middle 80% of its filled states, over all its element's atoms, and its marks are the means around their 10% and 90% points. Its count includes its share of the bonds, so a formally empty shell has one too.", "What a shell has below the lowest energy that is counted, as in the 2s bands of N, O and F, is left out, so its count can be short.", "Energies are from the valence-band top, and states are counted down to −12 eV, or −17 for K 3p. A shell may have gaps between its marks, so its centre is a mean and needn't be a level. Weight in a distant band can pull a mark far out, and the centre too.", "The shares of the highest filled and the lowest empty state are means over any states that are degenerate with them. Those within 0.3 eV can differ, since a flatter band nearby can outweigh that state.", "The rest of the states lies in shells that aren't named, such as most elements' outer s, or in no orbital, as between the atoms. At the lowest empty state it is so large that the named shells are a poor description. Most metals' empty p shells aren't projected on, so their neighbours' counts and shares take in part of that weight.", "The d shell of Nd is wide enough to take in part of the neighbours' states, so its weight in the filled states can be too high.", "The remaining notes are on the crystal's structure and ground state.", "Nd is calculated as trivalent, with its 4f electrons held in the core, so their moment and levels are left out. Its PAW file is pslibrary's, regenerated with an added f projector that was set by agreement with VASP.", "The gap in r²SCAN is usually too narrow, but the 4f levels that are left out, above all Pr's and Tb's, can really lie inside a wide gap, and make the real one narrower still."], "structure": {"cell": {"a": 10.061, "b": 8.497, "c": 10.285, "beta": 118.18}, "sites": [["K", "4e", 0.2149, 0.1845, 0.1907], ["Nd", "4e", 0.2653, 0.6602, 0.0363], ["H", "4e", 0.2734, 0.5147, 0.4254], ["H", "4e", 0.4015, 0.4937, 0.5868], ["S", "4e", 0.0467, 0.6313, 0.1771], ["S", "4e", 0.4822, 0.687, 0.8923], ["O", "4e", 0.0483, 0.746, 0.0688], ["O", "4e", 0.0668, 0.7112, 0.3122], ["O", "4e", 0.0994, 0.049, 0.3868], ["O", "4e", 0.1743, 0.5211, 0.2113], ["O", "4e", 0.3027, 0.5412, 0.5278], ["O", "4e", 0.3329, 0.6082, 0.8333], ["O", "4e", 0.4036, 0.0831, 0.6128], ["O", "4e", 0.4671, 0.6742, 0.2983], ["O", "4e", 0.4755, 0.2634, 0.9555]], "relaxed_in": "r²SCAN", "starting_structure": "a calculated one from the Materials Project"}, "values": {"filled_shells": {"K 3p": {"electrons_per_atom": 6.0, "centre_eV": -10.69, "lower_mark_eV": -10.7, "upper_mark_eV": -10.6}, "Nd 5d": {"electrons_per_atom": 1.1, "centre_eV": -3.71, "lower_mark_eV": -7.3, "upper_mark_eV": -0.7}, "H 1s": {"electrons_per_atom": 0.4, "centre_eV": -6.77, "lower_mark_eV": -7.7, "upper_mark_eV": -3.9}, "S 3p": {"electrons_per_atom": 1.2, "centre_eV": -5.9, "lower_mark_eV": -6.3, "upper_mark_eV": -4.4}, "O 2p": {"electrons_per_atom": 4.9, "centre_eV": -2.72, "lower_mark_eV": -6.5, "upper_mark_eV": -0.3}}, "shares_within_0.3_eV_of_the_valence_band_top_percent": {"O 2p": 98, "the rest": 1}, "shares_within_0.3_eV_of_the_conduction_band_bottom_percent": {"Nd 5d": 64, "H 1s": 5, "O 2p": 4, "S 3p": 4, "the rest": 23}, "shares_of_the_highest_filled_state_percent": {"O 2p": 99, "the rest": 1}, "shares_of_the_lowest_empty_state_percent": {"Nd 5d": 17, "H 1s": 11, "O 2p": 2, "S 3p": 2, "the rest": 69}}, "ground_state": {"method": "r²SCAN", "program": "our DFT code", "energy_above_hull_meV_per_atom": 2, "magnetic_order_without_4f_moments": "none"}, "notes_on_the_results": {"notes": ["The highest energy at which K 3p holds most of the states is −10.64 eV, and the next band begins 1.60 eV above that."]}, "run_times": {"this_property": ["Our DFT code, r²SCAN single point with density of states (60 atoms, 3×3×3 k-mesh, 294-point k-mesh for the density of states): 3.5 min on 16 vCPUs (AMD EPYC)."]}}